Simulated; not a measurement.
{"formula": "K2Cr(CO3)(PO4)", "space_group": "P2_1/m", "property": "effective masses", "method": {"name": "r²SCAN+U without spin–orbit coupling or phonons, as the bare bands' conductivity masses, averaged over each edge's carriers at 300 K", "program": "The DFT code and BoltzTraP2 26.3.1"}, "notes": ["A carrier's mass is the harmonic mean over directions.", "The distance to the next band is the least at one k-point, among the states within 0.1 eV of the edge.", "The moments are held in their order, which a real crystal may have lost at 300 K. Another order, even of nearly the same energy, can halve or double a heavy mass.", "Values are capped at 50 mₑ. A heavier mass is only rough, and the interpolation's noise can make it far too light.", "These masses can depend strongly on the U, and with the same U two codes differed by a quarter in one of our tests. Real carriers in such a crystal may hop as small polarons, which are left out.", "Coordinates of k are in the reciprocal axes of the conventional cell.", "The remaining notes are on the crystal's structure and ground state.", "In our tests on oxides, the gap in r²SCAN with a U missed measured ones by 0.5 eV on average, and was about as often too wide as too narrow.", "r²SCAN+U can choose the wrong magnetic order, or give one to a crystal that really has none."], "caution": "Some of these results are doubtful; see the notes after them.", "structure": {"cell": {"a": 5.49, "b": 6.593, "c": 9.627, "beta": 91.24}, "sites": [["K", "4f", 0.2506, 0.0275, 0.2572], ["Cr", "2e", 0.2226, 0.25, 0.8576], ["C", "2e", 0.2635, 0.25, 0.6076], ["P", "2e", 0.7241, 0.25, 0.0667], ["O", "2e", 0.0552, 0.25, 0.6708], ["O", "2e", 0.288, 0.25, 0.4808], ["O", "2e", 0.4461, 0.25, 0.6984], ["O", "2e", 0.451, 0.25, 0.0213], ["O", "2e", 0.8886, 0.25, 0.9392], ["O", "4f", 0.2247, 0.5596, 0.8439]], "relaxed_in": "r²SCAN+U (U = 1 eV on Cr)", "starting_structure": "a calculated one from the Materials Project"}, "values": {"electron_mass_mₑ": 1.5, "electron_masses_by_direction_mₑ": {"along b": 0.5, "along a": "over 50", "along c": "over 50"}, "electron_density_of_states_mass_mₑ": 6.0, "effective_density_of_conduction_states_at_300_K_per_cm3": 3.7e+20, "conduction_bottom_at": "Γ", "distance_to_the_next_conduction_band_of_its_spin_eV": 0.44, "hole_mass_mₑ": 7.4, "hole_masses_by_direction_mₑ": {"along b": 3.5, "along a": 8.5, "along c": "over 50"}, "hole_density_of_states_mass_mₑ": 7.2, "effective_density_of_valence_states_at_300_K_per_cm3": 4.9e+20, "valence_top_at": "zone-boundary point k = (0, 0, 0.5)", "distance_to_the_next_valence_band_of_its_spin_eV": 0.12}, "ground_state": {"method": "r²SCAN+U", "program": "dft", "energy_above_hull_meV_per_atom": 22, "magnetic_order": "antiferromagnetic"}, "notes_on_the_results": {"notes": ["The conduction band comes within 0.02 eV of its bottom at the zone-boundary point k = (0, 0, 0.5) too.", "Electrons, whose edge lies at Γ: 0.50 mₑ along b, 74 along a and 6500 along c, with a harmonic mean of 1.48. Their band comes within 0.02 eV of that edge at the zone-boundary point k = (0, 0, 0.5), where the gap counts as direct. Their density-of-states mass, with all bands and valleys, is 6.00 mₑ. At the edge's own wavevector, the next band of its spin lies 0.57 eV higher. Among the states within 0.1 eV of the edge, that vertical distance falls to about 0.44 eV.", "Holes, whose edge lies at the zone-boundary point k = (0, 0, 0.5): 3.51 mₑ along b, 8.51 along a and 930 along c, with a harmonic mean of 7.44. Their density-of-states mass, with all bands and valleys, is 7.24 mₑ. At the edge's own wavevector, the next band of its spin lies 0.22 eV lower. Among the states within 0.1 eV of the edge, that vertical distance falls to about 0.12 eV."], "on_the_method": {"known_error": "We have no test on magnets or on bands as narrow as its holes', whose masses depend strongly on the functional and the U, and whose real carriers often hop as small polarons."}}, "run_times": {"this_property": ["r²SCAN+U single point with band energies, 5 runs (24 atoms, 120 k-points, spin-polarised): from 82 s (bands at 57 k-points) to 4.0 min (bands at 320 k-points) on 16 vCPUs (Intel Xeon), summing to 12 min.", "BoltzTraP2, band interpolation and Boltzmann transport (24 atoms, 8 bands, 479 irreducible k-points): 5 s on 4 vCPUs (Intel Xeon).", "Together these used 3.2 vCPU-hours."]}}